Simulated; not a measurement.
{"formula": "La6Rh2C", "space_group": "P2_1/c", "property": "Bader charges", "method": {"name": "r²SCAN, with Bader's analysis of the density", "program": "our DFT code", "known_error": "In our tests on over 100 crystals, our DFT code's and VASP's mean charges of an element differed by 0.01 e in the median, and by about 0.3 e at most, in perchlorates, where our DFT code's match a calculation with all the electrons."}, "notes": ["Sites are numbered by element in the order of the structure's list, and are given only where an element's atoms differ by 0.05 e or more.", "A Bader charge is not an oxidation state: in a salt it's usually smaller, and in an alloy it also counts how the atoms share the space.", "Our own script averages the atoms' charges, and gives any maximum of the density on a bond between two like atoms of a non-metal or metalloid to those atoms.", "Electrons between the atoms, as in an electride, count as an atom's unless the density has a maximum there."], "structure": {"cell": {"a": 6.894, "b": 7.321, "c": 12.198, "beta": 124.22}, "sites": [["La", "4e", 0.1195, 0.0631, 0.2396], ["La", "4e", 0.2333, 0.6882, 0.0637], ["La", "4e", 0.3789, 0.1677, 0.0632], ["Rh", "4e", 0.2945, 0.0975, 0.7534], ["C", "2a", 0, 0, 0]], "relaxed_in": "r²SCAN", "starting_structure": "a calculated one from the Alexandria database"}, "values": {"mean_charges_e": {"La": 1.03, "Rh": -2.04, "C": -1.94}, "charges_of_unlike_sites_e": {"La1": 0.99, "La2": 1.03, "La3": 1.07}, "mean_basin_volumes_Å3": {"La": 28.0, "Rh": 33.5, "C": 17.5}, "electrons_outside_the_atoms_per_formula_unit": 0.16}, "ground_state": {"method": "r²SCAN", "program": "our DFT code", "energy_above_hull_meV_per_atom": 39, "magnetic_order": "none"}, "notes_on_the_results": {"notes": ["The density has maxima away from the nuclei, whose 0.16 electrons per formula unit belong to no atom."]}, "run_times": {"this_property": ["Our DFT code, r²SCAN single point with Bader charges (18 atoms, 200 k-points): 57 s on 16 vCPUs (Intel Xeon)."]}}